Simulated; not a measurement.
{"formula": "KNbO3", "space_group": "Pm-3m", "property": "relaxed structure and ground state", "method": {"name": "PBE0", "program": "dft", "in_general": "The crystal is relaxed with density functional theory in a plane-wave PAW code, using PBE0, a hybrid functional with a quarter of exact exchange, with spin. DFT starts from a learned potential's guess (PET-MAD or PET-OMat) where that lies near the starting structure, and from the starting structure too where the guess goes far. A few collinear magnetic orders are tried wherever a moment survives, and the relaxation keeps the starting symmetry unless such an order lowers it. All this is at 0 K, for perfectly ordered crystals, without zero-point energy, spin–orbit coupling, a Hubbard U or long-range dispersion forces. Here r²SCAN relaxes each crystal first and searches its magnetic orders. PBE0 then relaxes it again on a coarser k-mesh, and its energy is corrected to the usual mesh by the change that r²SCAN shows between the two. In HSE06, where we tested it, that leaves an error of about 2 meV per atom in an insulator, and up to 20 in a metal. Where both functionals give a crystal no moments and a gap of over 0.15 eV, and r²SCAN shows that the coarser mesh displaces its structure, that is corrected in the same way."}, "values": {"volume_Å3_per_atom": 12.61, "density_g_per_cm3": 4.74, "formation_energy_eV_per_atom": -2.603, "band_gap_eV": 3.6, "least_direct_gap_eV": 4.28, "magnetic_order": "none"}, "structure": {"cell": {"a": 3.981}, "sites": [["K", "1a", 0, 0, 0], ["Nb", "1b", 0.5, 0.5, 0.5], ["O", "3c", 0, 0.5, 0.5]], "relaxed_in": "PBE0", "starting_structure": "a calculated one from the Materials Project", "before_relaxation": {"space_group": "Pm-3m", "cell": {"a": 4.09}, "sites": [["K", "1a", 0, 0, 0], ["Nb", "1b", 0.5, 0.5, 0.5], ["O", "3c", 0, 0.5, 0.5]]}}, "measured": ["Measured at an unlisted temperature, in space group Amm2: a = 3.971 Å, b = 5.697 Å and c = 5.720 Å (Katz and Megaw, Acta Crystallographica, 1967; COD 2310011). The relaxed volume is 2.5% smaller. The relaxed crystal is more symmetric than the measured one: its cell's shape differs by strains of up to 1.1%, and its atoms are displaced by up to 0.12 Å."], "notes_on_the_results": {"notes": ["Relaxed KNbO₃: space group Pm-3m, 5 atoms in the primitive cell, 12.61 Å³ per atom, 4.74 g/cm³", "Neighbours: K has 12 O at 2.81 Å [KO₁₂ cuboctahedron]. Nb has 6 O at 1.99 Å [NbO₆ octahedron]. O has 2 Nb at 1.99 Å (180° apart) and 4 K at 2.81 Å. The shortest K–Nb distance is 3.45 Å, K–K 3.98 Å and Nb–Nb 3.98 Å.", "Formation energy: −2.603 eV per atom, from bcc K (space group Im-3m), bcc Nb (space group Im-3m) and O₂ molecules.", "Magnetism: no moments.", "r²SCAN had relaxed the crystal to 12.76 Å³ per atom.", "Band gap (PBE0): 3.60 eV, indirect, from R to Γ. The least direct gap is 4.28 eV, at Γ. On this structure r²SCAN's gap is 1.97 eV, and its least direct gap is 2.65 eV."]}, "run_times": {"this_calculation": ["The learned potential PET-MAD, first guess at the structure, which DFT may not use (5 atoms): 11 s on 4 vCPUs (AMD EPYC).", "r²SCAN single point, 4 runs (5 atoms): from 1 s (5×5×5 k-mesh) to 3 s (686 k-points) on 4 vCPUs, summing to 9 s.", "r²SCAN relaxation (5 atoms, 128 k-points, 4 steps): 3 s on 4 vCPUs (AMD EPYC).", "PBE0 relaxation (5 atoms, 5×5×5 k-mesh, 4 steps): 13 s on 16 vCPUs (AMD EPYC).", "r²SCAN single point with band energies, 2 runs (5 atoms, 128 k-points): 1 s (bands at 4 k-points) and 2 s (bands at 44 k-points) on 4 vCPUs.", "PBE0 single point (5 atoms, 128 k-points): 3 s on 16 vCPUs (AMD EPYC).", "Together these used 6.0 vCPU-minutes."]}}